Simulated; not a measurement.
{"formula": "K3NaMo2O8", "space_group": "C2/c", "property": "Bader charges", "method": {"name": "r²SCAN, with Bader's analysis of the density", "program": "our DFT code", "known_error": "In our tests on over 100 crystals, our DFT code's and VASP's mean charges of an element differed by 0.01 e in the median, and by about 0.3 e at most, in perchlorates, where our DFT code's match a calculation with all the electrons."}, "notes": ["A Bader charge is not an oxidation state: in a salt it's usually smaller, and in an alloy it also counts how the atoms share the space.", "Our own script averages the atoms' charges, and gives any maximum of the density on a bond between two like atoms of a non-metal or metalloid to those atoms.", "The remaining notes are on the crystal's structure and ground state.", "In a wide-gap oxide of Ti, V, Nb, Ta, Mo or W, the gap in r²SCAN is typically 0 to 15% below the measured edge of absorption, by our tests."], "structure": {"cell": {"a": 10.372, "b": 6.02, "c": 15.19, "beta": 89.42}, "sites": [["K", "4e", 0, 0.0665, 0.25], ["K", "8f", 0.1733, 0.473, 0.5844], ["Na", "4a", 0, 0, 0], ["Mo", "8f", 0.1611, 0.4754, 0.8612], ["O", "8f", 0.0733, 0.2259, 0.8764], ["O", "8f", 0.079, 0.3109, 0.4196], ["O", "8f", 0.1751, 0.4425, 0.2503], ["O", "8f", 0.1861, 0.0511, 0.0886]], "relaxed_in": "r²SCAN", "starting_structure": "a measured one from the Crystallography Open Database"}, "values": {"mean_charges_e": {"K": 0.87, "Na": 0.9, "Mo": 2.66, "O": -1.1}, "mean_basin_volumes_Å3": {"K": 19.5, "Na": 8.3, "Mo": 11.0, "O": 18.5}}, "ground_state": {"method": "r²SCAN", "program": "our DFT code", "energy_above_hull_meV_per_atom": 1, "magnetic_order": "none"}, "run_times": {"this_property": ["Our DFT code, r²SCAN single point with Bader charges (28 atoms, 98 k-points): 17 s on 16 vCPUs (AMD EPYC)."]}}